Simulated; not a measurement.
{"material": "an amorphous solid of 80.0% TeO₂, 10.0% Li₂O, 10.0% Nb₂O₅ by moles", "nominal_atomic_percent": {"Li": 5.88, "Nb": 5.88, "O": 64.71, "Te": 23.53}, "how_its_cells_were_made": "The learned potential PET-MAD-S 1.6 cooled 6 melts of about 102 atoms (starting temperature 3500 to 3700 K) at 96 to 100 K/ps, with its pressure corrected to DFT's, to 45% of their starting temperature, and then to 300 K in a few ps. VASP, in r²SCAN+rVV10 without spin, then relaxed each glass's atoms and volume at 0 K. Springs kept the hot anions from pairing. So fast a quench leaves more disorder than a real glass has, and the composition may really crystallise or unmix.", "cell": "Number 6 of 6. One cell's values scatter about the glass's.", "atoms_in_the_cell": {"Li": 6, "Nb": 6, "O": 66, "Te": 24}, "structure": {"method": "A learned potential's quench, last relaxed in r²SCAN+rVV10 by our DFT code.", "cubic_cell_side_angstrom": 11.606, "positions_angstrom": {"Li": [[3.92, 10.69, 1.73], [7.82, 9.79, 8.46], [8.99, 0.18, 10.18], [10.6, 3.02, 11.24], [10.44, 6.3, 1.44], [3.72, 1.92, 0.21]], "Nb": [[7.5, 5.99, 3.6], [1.06, 2.82, 2.57], [1.75, 6.82, 7.2], [8.07, 4.88, 7.01], [3.32, 0.76, 4.62], [3.57, 7.8, 1.72]], "O": [[4.66, 2.05, 5.28], [2.57, 9.29, 1.42], [5.16, 7.17, 0.84], [3.4, 1.55, 9.88], [10.44, 7.62, 3.01], [8.15, 7.64, 4.54], [5.15, 9.25, 2.22], [11.04, 10.3, 1.78], [10.33, 1.06, 11.53], [9.27, 5.2, 2.65], [6.22, 8.47, 8.05], [9.66, 3.84, 7.37], [10.73, 9.57, 4.58], [2.4, 10.8, 5.32], [5.45, 2.79, 0.63], [1.13, 4.28, 3.98], [10.13, 8.07, 9.46], [7.29, 1.34, 5.0], [7.11, 3.96, 2.59], [2.2, 6.37, 2.33], [9.3, 11.1, 8.36], [8.8, 6.39, 7.71], [6.81, 10.66, 6.99], [2.82, 7.0, 11.57], [4.01, 9.75, 7.41], [10.81, 2.48, 4.2], [1.59, 8.67, 6.88], [7.46, 7.17, 2.02], [0.29, 1.08, 2.15], [9.2, 6.27, 11.36], [6.9, 1.08, 2.24], [4.18, 11.51, 0.13], [3.92, 0.46, 2.98], [9.95, 0.37, 5.92], [1.35, 6.91, 5.04], [11.22, 3.5, 9.52], [0.32, 6.21, 10.45], [8.25, 4.98, 5.18], [6.94, 7.08, 10.28], [9.15, 9.08, 6.53], [5.82, 5.86, 4.03], [3.68, 6.47, 6.74], [5.06, 11.17, 5.37], [7.83, 10.09, 1.97], [8.09, 1.73, 9.61], [1.86, 1.83, 4.18], [3.12, 0.93, 7.22], [10.94, 10.22, 10.71], [3.71, 7.75, 3.73], [2.31, 7.07, 8.97], [9.31, 0.42, 3.2], [0.16, 7.81, 0.86], [7.55, 4.53, 9.67], [4.95, 9.13, 10.43], [6.24, 5.71, 7.13], [11.51, 6.55, 7.7], [6.99, 3.19, 7.53], [2.43, 2.87, 1.48], [11.16, 3.65, 1.55], [0.3, 2.6, 6.68], [2.63, 10.44, 9.47], [4.33, 4.08, 8.34], [8.16, 9.95, 10.38], [1.61, 4.82, 6.61], [0.78, 1.16, 8.76], [8.76, 3.7, 0.31]], "Te": [[9.27, 3.39, 2.13], [5.31, 7.54, 9.46], [1.42, 7.76, 10.66], [7.55, 11.29, 3.41], [0.12, 11.57, 0.39], [7.58, 5.38, 11.45], [5.71, 2.65, 2.43], [6.65, 2.8, 9.37], [10.37, 10.44, 7.06], [2.37, 2.2, 8.45], [4.65, 4.8, 6.68], [0.33, 8.73, 2.53], [0.09, 4.21, 5.61], [6.54, 8.62, 1.11], [2.78, 6.12, 4.12], [10.93, 0.58, 4.21], [2.2, 10.51, 7.26], [5.58, 9.39, 6.34], [9.53, 8.97, 11.09], [10.64, 2.3, 8.25], [9.97, 7.89, 5.04], [10.38, 6.13, 9.21], [4.32, 11.12, 9.97], [6.03, 1.02, 6.3]]}}, "density": {"method": "The volume that VASP's r²SCAN+rVV10 gave after the learned potential's quench.", "known_error": "It was 4% from the measured density (root mean square) in 45 oxide glasses and dense films.", "g_per_cm3": 5.01}, "thermal_conductivity": {"method": "Calculated by the harmonic theory of Allen and Feldman, in r²SCAN+rVV10 without spin, by our plane-wave PAW DFT code. That relaxed the cell's atoms again at its volume, to 0.003 eV/Å, and found its force constants by perturbation theory, at 500 eV and Γ. They were interpolated to 4×4×4 wavevectors, with the long-ranged forces of the Born charges. A mode's diffusivity sums its couplings to the others by the heat flux, and we gave that sum's delta function a Gaussian's standard deviation of 0.97 meV, which is four spacings of the lower half of the modes. The modes have Bose–Einstein statistics, and the structure is frozen at every temperature. Anharmonicity, the long free paths of sound waves, any electrons' heat and a film's interfaces are left out.", "known_error": "It usually reads low, and it failed its check on films. For about 55 bulk oxide glasses at room temperature, it gave a median 0.8 of the measured value, and 0.65 to 1.1 for eight in ten. About a quarter of those were measured as diffusivities, which we multiplied by our own heat capacities. For 19 oxide and nitride films the median was 0.8 too, but that range was 0.5 to 1.6, and it predicted the changes between one laboratory's films no better than assuming none. In–Zn and In–Ga–Zn oxides read 0.45 to 0.75, and no oxide of Hf or Zr could be checked. Other temperatures are nearly unchecked, and the cold values can be much lower still, as Si₃N₄'s was at 100 K.", "at_300_k_w_per_m_k": 0.537, "along_x_y_and_z_at_300_k_w_per_m_k": [0.517, 0.518, 0.575], "by_temperature_w_per_m_k": {"100 K": 0.306, "150 K": 0.395, "200 K": 0.458, "250 K": 0.504, "300 K": 0.537, "400 K": 0.578, "500 K": 0.602, "600 K": 0.616}}, "dielectric_response": {"method": "Perturbation theory in r²SCAN+rVV10 by our DFT code, on a shifted 2×2×2 mesh, with the ions' part from the harmonic modes at Γ. One soft mode can dominate that part in a cell.", "known_error": "These weren't themselves checked against measurements. In 356 oxide cells both constants were a median 2% above those of a method in VASP, whose static constant erred by about 25% against measured oxides. That one was 1.6 to 1.8 times too high for five of nine films with much La or Zr, and only 0.4 to 0.6 of the four highest measured constants, those of Nb₂O₅, SrTa₂O₆, LaLuO₃ and a bismuth borate.", "electronic_dielectric_constant": 4.23, "static_dielectric_constant": 20.3, "mean_born_charges_e": {"Li": 1.22, "Nb": 5.72, "O": -2.13, "Te": 4.12}}, "run_times": ["r²SCAN+rVV10 relaxation, perturbation theory with a field and Allen–Feldman sums in our DFT code (102 atoms): 680 s on 16 vCPUs (AMD EPYC)."]}